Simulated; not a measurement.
{"formula": "GdRuO4", "space_group": "P-1", "property": "lattice thermal conductivity", "of": {"temperature_K": 600}, "method": {"name": "the phonons' Boltzmann equation with three-phonon, four-phonon and isotope scattering but none by spins, and wave-like tunnelling between branches, on forces from r²SCAN", "program": "The DFT code, phono3py 4.13 and FourPhonon 1.3, with our own scripts for the force constants", "known_error": "In our test of r²SCAN near 300 K on 7 crystals with such strongly damped phonons, it was typically a factor of 1.4 from the measured value, and mostly too low. None of those was a metal or a magnet, or held hydrogen."}, "notes": ["The crystal is taken as perfectly ordered, and any mixing of its elements on one kind of site, as in a solid solution, would usually lower the conductivity, and greatly if their masses differ widely.", "The conductivity is a mean over directions, for the perfect lattice as it is at 0 K, whether or not that survives to this temperature.", "The force constants were fitted to the forces in 142 randomly displaced supercells, with Born charges found by perturbation theory with PBEsol+U, on the crystal as relaxed in that, with a U of 3.5 eV on Ru.", "The strongest bonds set the cubic forces' share, which says little of a loosely held atom.", "The carriers' medians are weighted by the heat that each mode carries, and that of the free path needn't be the product of the other two. These medians follow whichever modes still carry the heat, so more scattering can raise them.", "Branches are counted from the lowest at each wavevector.", "The phonons' mesh has 225 wavevectors, and a listed mode's share of the heat is that of all its equivalent wavevectors together. The modes nearest Γ also stand for the longer waves that the mesh misses, so their shares, and those of the lowest frequencies, depend on the mesh.", "Tunnelling between branches is in the conductivity, and is left out of the shares of the heat and of the medians.", "An element's sites are numbered in the order in which the structure lists them.", "The heat capacity and the diffusivity too are the vibrations' alone.", "Wavevectors q are in the reciprocal axes of the conventional cell.", "The remaining notes are on the crystal's structure and ground state.", "r²SCAN can choose the wrong magnetic order, or give one to a crystal that really has none."], "caution": "Some of these results are doubtful; see the notes after them.", "structure": {"cell": {"a": 5.374, "b": 7.442, "c": 7.483, "alpha": 79.84, "beta": 87.45, "gamma": 89.53}, "sites": [["Gd", "2i", 0.2023, 0.4014, 0.3244], ["Gd", "2i", 0.2665, 0.8954, 0.3617], ["Ru", "2i", 0.2398, 0.2979, 0.834], ["Ru", "2i", 0.2814, 0.8019, 0.836], ["O", "2i", 0.0232, 0.8759, 0.67], ["O", "2i", 0.0425, 0.3269, 0.6136], ["O", "2i", 0.0871, 0.799, 0.0557], ["O", "2i", 0.1577, 0.5535, 0.8343], ["O", "2i", 0.3694, 0.0532, 0.8273], ["O", "2i", 0.3998, 0.2929, 0.0608], ["O", "2i", 0.4733, 0.629, 0.3095], ["O", "2i", 0.4988, 0.1771, 0.3889]], "relaxed_in": "r²SCAN", "starting_structure": "a guess, made by putting other elements into another crystal's structure, and relaxing or resizing it with learned potentials"}, "values": {"conductivity_W_per_m_K": 2.1, "conductivity_by_axis_W_per_m_K": {"a": 2.3, "b": 2.7, "c": 1.4}, "isotopically_pure_conductivity_W_per_m_K": 2.1, "conductivity_in_100_nm_grains_W_per_m_K": 1.9, "conductivity_by_axis_within_one_100_nm_grain_W_per_m_K": {"a": 1.9, "b": 2.3, "c": 1.3}, "frequency_below_which_heat_is_carried_in_100_nm_grains_cm-1": {"50%": 63, "90%": 283}, "percent_of_heat_by_the_lowest_three_branches_in_100_nm_grains": 58, "lattice_thermal_diffusivity_mm2_per_s": 0.68, "isochoric_heat_capacity_MJ_per_m3_K": 3.15, "heat_carriers": {"median_free_path_nm": 13, "median_speed_km_per_s": 2.7, "median_lifetime_ps": 4.1, "percent_of_heat_capacity_that_carries_half_the_heat": 0.45}, "frequency_below_which_heat_is_carried_cm-1": {"50%": 58, "90%": 227}, "percent_of_heat_by_frequency_cm-1": {"0 to 50": 44, "50 to 100": 29, "100 to 150": 10, "150 to 200": 6, "200 to 250": 3, "250 to 300": 1, "300 to 350": 1, "350 to 400": 1, "400 to 450": 1, "over 450": 4}, "percent_of_heat_by_branch": {"1": 18, "2": 30, "3": 18, "4": 4, "5": 2, "6": 1, "7 to 72": 27}, "modes_that_carry_the_most_heat": [{"branch": 3, "at": "q = (1/9, 0, 0)", "equivalent_wavevectors": 2, "frequency_cm-1": 45, "speed_km_per_s": 6.3, "lifetime_ps": 12, "percent_of_heat": 5.8}, {"branch": 3, "at": "q = (0, 1/5, 0)", "equivalent_wavevectors": 2, "frequency_cm-1": 58, "speed_km_per_s": 5.8, "lifetime_ps": 7.8, "percent_of_heat": 4.6}, {"branch": 2, "at": "q = (1/9, 0, 0)", "equivalent_wavevectors": 2, "frequency_cm-1": 25, "speed_km_per_s": 3.6, "lifetime_ps": 29, "percent_of_heat": 4.4}, {"branch": 2, "at": "q = (0, 1/5, 0)", "equivalent_wavevectors": 2, "frequency_cm-1": 34, "speed_km_per_s": 3.6, "lifetime_ps": 18, "percent_of_heat": 4.0}, {"branch": 2, "at": "q = (0, 0, 1/5)", "equivalent_wavevectors": 2, "frequency_cm-1": 26, "speed_km_per_s": 2.7, "lifetime_ps": 23, "percent_of_heat": 3.0}, {"branch": 1, "at": "q = (0, 1/5, 0)", "equivalent_wavevectors": 2, "frequency_cm-1": 24, "speed_km_per_s": 2.7, "lifetime_ps": 21, "percent_of_heat": 2.7}, {"branch": 3, "at": "q = (0, 0, 1/5)", "equivalent_wavevectors": 2, "frequency_cm-1": 48, "speed_km_per_s": 5.0, "lifetime_ps": 5.2, "percent_of_heat": 2.3}, {"branch": 2, "at": "q = (1/9, −1/5, 0)", "equivalent_wavevectors": 2, "frequency_cm-1": 40, "speed_km_per_s": 3.1, "lifetime_ps": 13, "percent_of_heat": 1.8}], "heat_capacity_weighted_anharmonic_linewidth_percent_of_frequency": 4.9, "cubic_forces_at_classical_thermal_displacements_percent_of_harmonic": 22, "four_phonon_percent_of_heat_carrying_phonons_scattering": 13, "tunnelling_percent_of_conductivity": 32}, "ground_state": {"method": "r²SCAN", "program": "dft", "energy_above_hull_meV_per_atom": 0, "magnetic_order": "ferrimagnetic"}, "notes_on_the_results": {"notes": ["The forces are those of the ferrimagnetic state that was calculated, at 0 K. Its spins then have less symmetry than the crystal, so the fit averages the force constants over their domains, and misses the harmonic forces by 0.7%. Heat that the spins carry is left out, and so is their scattering of phonons. That scattering would lower the lattice's part, above all where the spins are disordered. In our test at 300 K, MnF₂, MnO and MnTe, and NiO and Fe₂O₃ with a U, came out at 0.7 to 1.4 times their measured conductivities, but Cr₂O₃ at 3.4 times.", "The conductivity would be 11% higher without four-phonon scattering, and unchanged in the relaxation-time approximation.", "Our own correction for the longest sound waves, which phono3py's mesh samples poorly, gives 12% of the conductivity.", "The grains' walls are taken to scatter every phonon. The conductivity in grains includes 0.68 W/(m K) of tunnelling, which was calculated again with the walls' scattering added to the modes' widths. The values by axis within one grain include tunnelling.", "Tunnelling isn't calculated again for the mean values without four-phonon scattering and with one isotope of each element, but is held at 0.68 W/(m K).", "By the fitted force constants, the lowest optical mode at Γ is 72 cm⁻¹, with 81% of its kinetic energy on Gd (43% on Gd2 and 39% on Gd1) and 12% on Ru; and the lowest mode of the waves that double the cell, at q = (0, 0, 1/2), is 38 cm⁻¹, moving the atoms mostly along a, with 47% of its kinetic energy on Gd (28% on Gd1 and 19% on Gd2), 35% on Ru (17% on Ru2 and 17% on Ru1) and 18% on O. Under 40 cm⁻¹ the fit can be off by tens of cm⁻¹, and can hide a weak instability. A mode can be low because its atoms are heavy, so these shares needn't show which atom is held most loosely.", "At 600 K its phonons are strongly damped. Heat then also shifts their frequencies, which is left out, and can change the value by a third or more.", "A separate calculation of its harmonic spectrum, by frozen waves, found no imaginary mode at its own wavevectors.", "The remaining notes are on the crystal's structure and ground state.", "The crystal's relaxation began in space group P2_1/c with 24 atoms in the primitive cell, and didn't keep that symmetry.", "Without a U, the gap in r²SCAN of a compound with moments on an open d shell can be several times too narrow.", "The ground state leaves out spin–orbit coupling, which is strong on Ru, and can change or remove the moments, and with them the order and any gap."]}, "run_times": {"this_property": ["Drawing of randomly displaced supercells: 6 s on 4 vCPUs (Intel Xeon).", "r²SCAN single point, 146 runs (spin-polarised): from 32 s (72 atoms, 2×2×2 k-mesh) to 4.1 min (120 atoms, 12 k-points) on 16 vCPUs, summing to 3.1 h.", "PBEsol+U single point, 3 runs (24 atoms, spin-polarised): from 21 s (36 k-points) to 84 s (192 k-points) on 16 vCPUs (AMD EPYC), summing to 2.9 min.", "PBEsol+U relaxation (24 atoms, 64 k-points, spin-polarised, 6 steps): 52 s on 16 vCPUs (AMD EPYC).", "PBEsol+U single point with band energies, 3 runs (24 atoms, 140 k-points, spin-polarised): from 58 s (bands at 15 k-points) to 2.3 min (bands at 245 k-points) on 16 vCPUs (AMD EPYC), summing to 4.3 min.", "PBEsol+U DFPT permittivity and Born charges with their ground state (24 atoms, 90 k-points, 480-point k-mesh for the field's response in a reduced basis, spin-polarised): 12 min on 32 vCPUs (Intel Xeon).", "phono3py and FourPhonon, phonon Boltzmann transport with three-phonon scattering and randomly sampled four-phonon processes, after a fit of force constants to given forces (24 atoms, 225 three-phonon q-points): 22 min on 16 vCPUs (Intel Xeon).", "Together these used 65 vCPU-hours."]}}